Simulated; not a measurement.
{"formula": "CaTiO3", "space_group": "Pnma", "property": "point defect", "of": {"defect": "Nb on Ti's site"}, "method": {"name": "HSE06 supercell at one k-point, with the atoms held where r²SCAN left them after a search in PBEsol, and corrected for its size", "program": "VASP 6.6.1, with our DFT code for the band gap and the permittivities, and pydefect 0.10.1 for the correction", "known_error": "Twenty donors' levels were 0.13 eV from measured ones on average, but the eight deeper than 0.1 eV were 0.3 off and the worst 1.2."}, "notes": ["Charges from +1 to −1 were calculated, in a supercell of 80 atoms whose images lie 10.7 Å apart. There, at one mean-value k-point, away from Γ, VASP relaxed eight defect structures with PBEsol, and then, with r²SCAN, the best at each charge that the defect held. A relaxation stops, often at its first step in the second functional, once it is predicted to gain under 4 meV more in the first or 8 meV in the second, and that gain is counted. One that runs out of steps may have up to 50 meV left. The size correction (after Kumagai and Oba) uses a static permittivity taken as over 200. In our DFT code's perturbation theory with r²SCAN a polar vibration is imaginary, at 34i cm⁻¹, so the crystal has no static permittivity of its own, and that vibration is taken as real and very soft.", "Only the nearest neighbours are listed, so longer bonds may be left out.", "A shallow level's depth isn't the hybrid's own, since the model takes its mass and permittivity from the study in r²SCAN. In such a compound of Ti, HSE06's gap may be too wide as well as too narrow, and the levels' depths err with it.", "The remaining notes are on the crystal's structure and ground state.", "The gap in r²SCAN is typically 20 to 30% too narrow, by our tests."], "caution": "Some of these results are doubtful; see the notes after them.", "values": {"host_band_gap_eV": 3.92, "stable_charges": [1, 0], "further_charges_may_be_stable": true, "transition_levels": [{"charges": "+1/0", "above_valence_band_eV": 3.92, "below_conduction_band_eV": 0.0, "kind": "shallow donor"}]}, "structure": {"cell": {"a": 5.451, "b": 7.624, "c": 5.362}, "sites": [["Ca", "4c", 0.042, 0.25, 0.4913], ["Ti", "4a", 0, 0, 0], ["O", "4c", 0.481, 0.25, 0.5768], ["O", "8d", 0.21, 0.5403, 0.7094]], "relaxed_in": "r²SCAN", "starting_structure": "a measured one from the Crystallography Open Database"}, "ground_state": {"method": "r²SCAN", "program": "our DFT code", "energy_above_hull_meV_per_atom": 0, "magnetic_order": "none"}, "notes_on_the_results": {"notes": ["By its imaginary polar vibration the perfect crystal would distort at 0 K, and these numbers are for the undistorted form.", "VASP then ran HSE06 on two of the defect's structures and on the perfect cell, with the atoms held. Those are the states that were stable in r²SCAN or might become so, and the hybrid hasn't tested any other charge. The valence-band top is the perfect cell's highest level, moved by r²SCAN's step from its k-point to the true top, and the gap of 3.9 eV is HSE06's by our DFT code.", "As the Fermi level rises through the gap, the defect's charge goes from +1 to 0. (+1/0) is shallow: no deeper state of its electron was found, and a hydrogen-like model with a calculated band mass of 0.87 free-electron masses binds it by under 0.01 eV. No negative state was found to be stable in the gap.", "Counting from the valence-band top, the study from r²SCAN's energies, in the same gap, has (+1/0) shallow, under 0.01 eV from the conduction-band bottom by a hydrogen-like model.", "At a charge of +1, it has 6 O at 1.99 Å, where Ti had 6 O at 1.96 Å.", "Where Nb has a partly filled d or f shell, its levels are less sure, since its structures and spins are r²SCAN's, and a hybrid too can misplace such a shell. At a charge of −1 the extra electrons spread widely from each of the search's usual starting structures that settled in PBEsol, whose conduction band lies too low. So four distorted starting structures were relaxed again at a k-point where that band lies 0.23 eV higher. None gave a settled structure with those electrons localised in the gap. A DX centre isn't ruled out."]}, "run_times": {"this_property": ["Our DFT code, r²SCAN single point (20 atoms, 36 k-points): 8 s on 4 vCPUs (AMD EPYC).", "Our DFT code, HSE06 single point with band energies (20 atoms, 54 k-points, bands at 3 k-points): 67 s on 16 vCPUs (AMD EPYC).", "Our DFT code, r²SCAN single point with band energies (20 atoms, 96 k-points, bands at 4 k-points): 17 s on 4 vCPUs (AMD EPYC).", "Our DFT code, r²SCAN DFPT Γ-point phonons, permittivity and Born charges with their ground state (20 atoms, 72 k-points, further k-points of its own for the field's response): 75 s on 16 vCPUs (AMD EPYC).", "Our DFT code, r²SCAN DFPT Γ-point phonons with their ground state (20 atoms, 280 k-points): 2.1 min on 16 vCPUs (AMD EPYC).", "pydefect, finite-size charge corrections, 10 runs: 2 to 3 s each on 4 vCPUs, summing to 22 s.", "Its runs, timed or not, include those on the perfect crystal, and the semilocal search for the defect's structures."]}}